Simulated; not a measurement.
{"formula": "C12H10Cl2Cu2N2", "space_group": "P2_1/c", "property": "band gap", "method": {"name": "HSE06, without phonons or spin–orbit coupling, but for the values that name the coupling", "program": "dft", "known_error": "In our tests on 80 compounds of Cu or Ag, HSE06 missed the measured gap by 0.35 eV on average, and was usually too narrow."}, "notes": ["Coordinates of k are in the reciprocal axes of the conventional cell.", "The remaining notes are on the crystal's structure and ground state.", "r²SCAN binds monovalent Cu in halides too weakly against divalent Cu and the metal, by 0.3 to 0.5 eV for each Cu atom in our tests against measurement. So it makes the real CuCl, CuBr and CuI unstable, and halides with less Cu too stable."], "structure": {"cell": {"a": 3.643, "b": 14.876, "c": 10.673, "beta": 93.97}, "sites": [["N", "4e", 0.1864, 0.1884, 0.4773], ["H", "4e", 0.0985, 0.7076, 0.1943], ["H", "4e", 0.1564, 0.6281, 0.6738], ["H", "4e", 0.2311, 0.0075, 0.1259], ["H", "4e", 0.42, 0.1508, 0.1902], ["H", "4e", 0.4623, 0.1839, 0.6523], ["Cu", "4e", 0.2415, 0.0601, 0.4479], ["C", "4e", 0.0152, 0.2418, 0.3892], ["C", "4e", 0.0182, 0.6665, 0.5983], ["C", "4e", 0.0935, 0.0296, 0.0378], ["C", "4e", 0.125, 0.1246, 0.0124], ["C", "4e", 0.3031, 0.1803, 0.1034], ["C", "4e", 0.3279, 0.2284, 0.583], ["Cl", "4e", 0.2951, 0.5013, 0.1628]], "relaxed_in": "r²SCAN+rVV10", "starting_structure": "a measured one from the Crystallography Open Database"}, "values": {"band_gap_eV": 1.82, "gap_type": "indirect", "valence_top_at": "Γ", "conduction_bottom_at": "zone-boundary point k = (0.5, 0, 0)", "least_direct_gap_eV": 1.87, "least_direct_gap_at": "Γ", "band_gap_with_spin_orbit_eV": 1.81}, "ground_state": {"method": "r²SCAN+rVV10", "program": "dft", "energy_above_hull_meV_per_atom": 240, "band_gap_eV": 0.83, "magnetic_order": "none"}, "notes_on_the_results": {"notes": ["The gap with spin–orbit coupling is HSE06's, less the 0.01 eV that the coupling takes from the gap in r²SCAN on this structure.", "The remaining notes are on the crystal's structure and ground state.", "Its volume ends 6% smaller than in the measured structure from which it began. The calculation leaves out thermal and zero-point expansion."]}, "run_times": {"this_property": ["HSE06 single point with band energies (56 atoms, 24 k-points, bands at 4 k-points): 56 s on 32 vCPUs (AMD EPYC).", "r²SCAN single point, 2 runs (56 atoms): 10 s (20 k-points) and 24 s (72 k-points) on 16 vCPUs (AMD EPYC).", "r²SCAN single point with band energies, 2 runs (56 atoms, 56 k-points): 20 s (bands at 20 k-points) and 37 s (bands at 107 k-points) on 16 vCPUs (AMD EPYC).", "r²SCAN+SOC single point with band energies (56 atoms, 24 k-points, with a search for the band edges over many further k-points): 37 s on 16 vCPUs (AMD EPYC).", "Together these used 64 vCPU-minutes.", "Of these, the runs added for a study of the band edges with spin–orbit coupling (methods run: r²SCAN, r²SCAN+SOC) used 34 vCPU-minutes.", "A calculation may also rest on runs that weren't added for it."]}}